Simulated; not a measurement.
{"material": "amorphous SiO₂/largely crystalline HfO₂ with an oxide layer of 75% Ga and 25% Ti", "family": "dipole layers between amorphous silica and largely crystalline hafnia", "design": {"dopant": "Ga", "codopant": "Ti", "share": 25}, "added_cations_1e14_per_cm2": {"Ga": 5.44, "Ti": 1.81}, "method": "Learned potentials made this structure. NEP89 quenched the two films, and PET-MAD relaxed them, and then, with every mass set to 25 u, melted the middle of the stack at 5000 K, held it at 3200 K for 4.5 ps, cooled it to 1400 K in 9 ps and then to 100 K, and relaxed it. r²SCAN at 500 eV (PAW, Γ point, dipole correction) then relaxed it for up to 12 steps, towards 0.12 eV/Å. Atoms tagged 0 stayed where the potentials put them, and those tagged 2 moved as one body. The undoped stacks' and crystalline oxides' values were calculated beforehand in the DFT code, with the same PAW files. A threshold shift is the vacuum step of a blank, which is the same stack with a layer of HfO₂, less this stack's.", "check_against_measurements": "This method missed its check: for six elements, differences between mean shifts were 0.32 V off, where 0.25 was allowed and predicting no change gives 0.44. That supports a large change's direction, and not its size. The other quantities are unchecked. No measured shift was compared for Ga. Measured with Ti alone, in other stacks: about +0.25 V for 1 nm of its oxide (Maeng et al., Applied Physics Letters 96, 082905, 2010).", "limits": "There is no silicon channel, gate metal or fixed charge, and the layer was put at the interface by hand. The potentials have no explicit long-range electrostatics. PET-MAD's energies favour large dipoles more than r²SCAN's do, so it probably exaggerates differences between layers. The slab's free faces can set its gap. The melt's height is fixed by an assumed volume for each oxide, which the added thickness mostly repeats.", "note": "This is one small glass. Its step scatters from glass to glass by 0.6 to 1.2 V, depending on the layer, so only the mean of many is a prediction. A state's shares are as the DFT code divides it among the atoms, and another division would give other shares.", "zero_of_the_shifts": "The blank only adds HfO₂ to HfO₂, which should shift nothing, yet its vacuum step lies 0.26 ± 0.05 V from that of the stack with no layer, for an unknown cause. So the zero of these shifts is unsure by about that much, and those from the blank were mostly more negative than the measured ones.", "threshold_shift_of_all_cells_V": {"mean": 0.077, "standard_error": 0.066, "cells": 128, "mean_from_the_stack_with_no_layer": 0.342}, "r2SCAN": {"vacuum_step_hafnia_less_silica_eV": -0.253, "slab_gap_eV": 2.888, "highest_filled_state_shares": {"O": 0.96, "Si": 0.0, "Hf": 0.04, "Ga": 0.0, "Ti": 0.0}, "lowest_empty_state_shares": {"O": 0.21, "Si": 0.01, "Hf": 0.02, "Ga": 0.01, "Ti": 0.75}, "threshold_shift_V": -1.437, "largest_force_left_eV_per_angstrom": 0.108, "dopants": {"Ga": {"effective_coordination_number": 4.29, "oxygen_bond_angstrom": 1.885, "share_of_its_oxygens_on_Si": 0.25, "share_of_its_oxygens_on_Hf": 0.75}, "Ti": {"effective_coordination_number": 4.19, "oxygen_bond_angstrom": 1.862, "share_of_its_oxygens_on_Si": 0.22, "share_of_its_oxygens_on_Hf": 0.44}}, "Si_O_Si_bridges": 43, "oxygens_on_one_Si": 10, "O_O_bonds": 0}, "structure_from_the_learned_potentials": {"cell_angstrom": [10.5, 10.5, 29.0], "elements": "O O O O O O O O O Si O O Si Si O Si Si Si O O O O O O O Si O O O O O Si O O O O O O O O O O Si Si Si O Si O O O Si O O O Si Si O O Si Si Si O Si O Si Si O O Si O Si Si O Hf O O O O O O O Hf Hf O O O Hf Hf O Hf O O O Hf Hf O Hf O O O Hf O O O O O O Hf O O O O Hf O O Hf O Hf Hf O O O O Hf O Hf O O O O O Hf O Hf Hf O Hf Hf O Hf O Hf O O O O Ga O O Ga O Ga Ga O O O O Ti O Ga Ti O O Ga O", "tags": "100100010010101110101101110110001101111000110010000000101110111110110000222121121221112121122211111112121211212221111122122112111222221221222122111111111111111111111", "positions_angstrom": [[1.26, 2.073, 10.304], [7.977, 2.748, 7.013], [0.426, 9.484, 7.595], [4.42, 7.371, 15.664], [2.584, 2.646, 5.885], [4.185, 0.449, 6.347], [9.515, 9.741, 5.409], [1.622, 5.7, 10.012], [2.039, 4.202, 7.912], [7.746, 1.691, 8.208], [0.107, 7.879, 11.353], [6.371, 1.012, 7.752], [2.219, 0.904, 9.677], [0.568, 9.525, 5.969], [2.392, 1.762, 15.426], [5.49, 5.704, 9.595], [1.602, 5.535, 11.607], [9.56, 9.828, 8.383], [6.581, 9.724, 10.348], [1.297, 8.131, 5.472], [8.697, 6.185, 10.216], [3.572, 1.003, 10.612], [8.597, 4.931, 5.772], [0.059, 5.569, 12.077], [7.47, 1.828, 9.822], [1.131, 2.558, 11.835], [0.085, 3.268, 6.384], [5.124, 7.591, 12.962], [6.153, 7.185, 9.412], [8.351, 9.051, 7.628], [9.152, 0.88, 8.213], [5.559, 10.349, 7.005], [6.763, 3.818, 17.485], [9.481, 1.214, 14.294], [2.138, 6.81, 7.647], [10.031, 2.508, 12.216], [9.5, 9.544, 9.939], [1.183, 9.282, 14.509], [1.901, 3.992, 12.066], [9.245, 4.48, 8.355], [2.243, 1.184, 8.038], [7.773, 6.522, 7.723], [9.483, 6.675, 11.546], [4.422, 5.77, 15.956], [9.147, 3.828, 6.847], [1.614, 5.299, 5.589], [4.279, 1.401, 12.063], [8.038, 7.598, 5.386], [1.598, 0.23, 5.636], [6.657, 4.666, 8.982], [1.607, 3.85, 6.393], [4.051, 5.562, 8.905], [10.165, 6.702, 6.752], [6.602, 9.758, 5.865], [7.021, 0.692, 10.904], [1.216, 6.734, 6.312], [1.571, 9.944, 10.093], [1.188, 9.145, 17.249], [5.547, 8.668, 9.664], [2.69, 1.112, 6.468], [4.278, 7.01, 11.73], [2.778, 6.505, 12.188], [0.269, 9.42, 10.925], [4.264, 8.251, 10.637], [9.53, 0.984, 12.692], [8.066, 5.465, 8.903], [5.094, 5.692, 11.18], [8.174, 0.53, 12.02], [8.619, 6.443, 6.35], [5.19, 9.317, 8.236], [2.451, 5.576, 8.66], [8.099, 9.102, 6.016], [5.544, 4.001, 21.797], [4.074, 7.502, 23.184], [2.778, 2.255, 23.559], [1.393, 5.79, 19.87], [5.221, 9.251, 23.61], [6.696, 5.857, 19.878], [9.195, 9.205, 16.015], [8.073, 4.003, 21.607], [4.877, 0.709, 17.419], [6.66, 5.751, 22.088], [1.41, 2.254, 22.084], [1.293, 2.451, 19.992], [0.972, 3.942, 14.648], [7.322, 10.254, 17.538], [1.411, 9.253, 22.082], [2.506, 4.091, 19.458], [10.472, 2.251, 23.611], [0.608, 0.621, 19.509], [9.58, 0.714, 18.386], [2.779, 9.256, 23.557], [2.777, 5.757, 23.558], [4.074, 0.501, 23.187], [7.884, 7.491, 19.534], [9.587, 7.559, 18.681], [5.696, 3.983, 19.186], [7.188, 1.596, 15.649], [3.088, 7.757, 18.259], [1.644, 4.017, 17.488], [5.226, 0.636, 15.473], [2.824, 7.503, 21.6], [4.71, 5.589, 17.516], [5.219, 5.751, 23.61], [3.096, 5.046, 15.318], [8.028, 5.754, 23.563], [6.401, 2.163, 19.856], [3.022, 3.231, 14.153], [0.294, 4.004, 21.798], [7.035, 9.233, 20.017], [0.295, 7.504, 21.797], [10.472, 9.253, 23.61], [9.325, 7.503, 23.19], [5.843, 1.259, 11.803], [8.469, 4.252, 14.688], [6.662, 3.593, 15.61], [3.566, 9.922, 15.738], [4.766, 7.102, 19.007], [4.073, 4.0, 23.188], [8.074, 0.503, 21.605], [10.123, 2.324, 16.445], [8.03, 2.255, 23.564], [8.075, 7.502, 21.605], [8.856, 0.673, 16.522], [10.468, 6.58, 14.923], [6.661, 2.253, 22.09], [2.001, 0.937, 18.057], [4.868, 2.672, 15.129], [4.121, 2.926, 12.538], [2.824, 0.503, 21.601], [5.546, 0.503, 21.797], [9.326, 0.501, 23.188], [0.295, 0.503, 21.793], [1.409, 5.754, 22.084], [3.183, 9.8, 17.698], [5.22, 2.252, 23.614], [6.662, 9.252, 22.087], [6.09, 0.285, 19.067], [5.548, 7.502, 21.796], [9.324, 4.002, 23.191], [8.03, 9.255, 23.562], [1.083, 7.483, 18.847], [2.821, 4.003, 21.603], [10.471, 5.753, 23.612], [4.038, 0.435, 13.427], [6.6, 7.62, 17.934], [2.385, 0.134, 14.37], [4.15, 5.435, 19.878], [8.412, 6.841, 12.728], [1.44, 2.293, 16.92], [5.653, 5.298, 14.976], [8.812, 6.138, 14.366], [7.452, 8.579, 16.564], [4.6, 9.411, 19.177], [7.524, 7.073, 15.339], [4.033, 3.067, 18.799], [1.12, 6.736, 16.961], [0.416, 8.312, 15.81], [1.28, 9.279, 19.913], [9.894, 3.03, 14.709], [5.854, 7.582, 14.584], [6.268, 9.322, 15.158], [0.114, 10.382, 12.212], [1.252, 5.244, 15.977], [1.854, 1.718, 13.015]]}, "structure_after_r2SCAN": {"cell_angstrom": [10.5, 10.5, 29.0], "elements": "O O O O O O O O O Si O O Si Si O Si Si Si O O O O O O O Si O O O O O Si O O O O O O O O O O Si Si Si O Si O O O Si O O O Si Si O O Si Si Si O Si O Si Si O O Si O Si Si O Hf O O O O O O O Hf Hf O O O Hf Hf O Hf O O O Hf Hf O Hf O O O Hf O O O O O O Hf O O O O Hf O O Hf O Hf Hf O O O O Hf O Hf O O O O O Hf O Hf Hf O Hf Hf O Hf O Hf O O O O Ga O O Ga O Ga Ga O O O O Ti O Ga Ti O O Ga O", "tags": "100100010010101110101101110110001101111000110010000000101110111110110000222121121221112121122211111112121211212221111122122112111222221221222122111111111111111111111", "positions_angstrom": [[1.237, 2.102, 10.281], [7.977, 2.748, 7.013], [0.426, 9.484, 7.595], [4.219, 7.528, 15.446], [2.584, 2.646, 5.885], [4.185, 0.449, 6.347], [9.515, 9.741, 5.409], [1.614, 5.725, 10.002], [2.039, 4.202, 7.912], [7.746, 1.691, 8.208], [0.123, 7.898, 11.331], [6.371, 1.012, 7.752], [2.207, 0.931, 9.686], [0.568, 9.525, 5.969], [2.258, 1.819, 15.421], [5.488, 5.704, 9.6], [1.597, 5.564, 11.6], [9.56, 9.828, 8.383], [6.556, 9.727, 10.366], [1.297, 8.131, 5.472], [8.709, 6.186, 10.21], [3.548, 1.04, 10.617], [8.597, 4.931, 5.772], [0.061, 5.61, 12.086], [7.459, 1.828, 9.816], [1.113, 2.591, 11.818], [0.085, 3.268, 6.384], [5.156, 7.696, 12.842], [6.155, 7.186, 9.415], [8.351, 9.051, 7.628], [9.152, 0.88, 8.213], [5.559, 10.349, 7.005], [6.631, 4.048, 17.453], [9.447, 1.297, 14.278], [2.138, 6.81, 7.647], [10.005, 2.532, 12.162], [9.488, 9.548, 9.937], [1.23, 9.313, 14.532], [1.892, 4.023, 12.024], [9.245, 4.48, 8.355], [2.243, 1.184, 8.038], [7.773, 6.522, 7.723], [9.489, 6.709, 11.538], [4.261, 5.957, 15.866], [9.147, 3.828, 6.847], [1.614, 5.299, 5.589], [4.238, 1.412, 12.098], [8.038, 7.598, 5.386], [1.598, 0.23, 5.636], [6.657, 4.666, 8.982], [1.607, 3.85, 6.393], [4.051, 5.562, 8.905], [10.165, 6.702, 6.752], [6.602, 9.758, 5.865], [6.984, 0.709, 10.916], [1.216, 6.734, 6.312], [1.547, 9.976, 10.095], [1.092, 9.338, 17.233], [5.54, 8.67, 9.664], [2.69, 1.112, 6.468], [4.261, 7.037, 11.689], [2.775, 6.537, 12.177], [0.255, 9.447, 10.933], [4.213, 8.239, 10.557], [9.507, 1.029, 12.68], [8.066, 5.465, 8.903], [5.081, 5.704, 11.178], [8.144, 0.556, 12.024], [8.619, 6.443, 6.35], [5.19, 9.317, 8.236], [2.451, 5.576, 8.66], [8.099, 9.102, 6.016], [5.494, 4.241, 21.751], [4.025, 7.742, 23.138], [2.729, 2.495, 23.513], [1.32, 6.012, 19.832], [5.171, 9.491, 23.564], [6.616, 6.091, 19.835], [9.106, 9.34, 16.012], [8.024, 4.243, 21.561], [4.711, 1.026, 17.626], [6.611, 5.991, 22.042], [1.36, 2.494, 22.038], [1.167, 2.675, 19.954], [0.884, 4.008, 14.64], [6.998, 10.502, 17.303], [1.362, 9.493, 22.036], [2.398, 4.301, 19.413], [10.422, 2.491, 23.565], [0.387, 0.864, 19.51], [9.328, 0.816, 18.39], [2.73, 9.496, 23.511], [2.728, 5.997, 23.512], [4.024, 0.741, 23.141], [7.837, 7.692, 19.481], [9.528, 7.719, 18.6], [5.614, 4.206, 19.183], [7.196, 1.842, 15.608], [3.01, 8.042, 18.326], [1.524, 4.191, 17.45], [5.325, 0.752, 15.771], [2.775, 7.743, 21.554], [4.562, 5.893, 17.432], [5.169, 5.991, 23.564], [2.981, 5.137, 15.268], [7.979, 5.994, 23.518], [6.34, 2.408, 19.845], [2.967, 3.26, 14.181], [0.244, 4.244, 21.752], [7.069, 9.471, 19.943], [0.246, 7.744, 21.751], [10.423, 9.493, 23.564], [9.275, 7.743, 23.144], [5.798, 1.291, 11.78], [8.366, 4.364, 14.649], [6.539, 3.778, 15.586], [3.59, 10.1, 15.919], [4.699, 7.311, 18.973], [4.023, 4.241, 23.142], [8.025, 0.743, 21.559], [10.003, 2.463, 16.445], [7.981, 2.495, 23.519], [8.026, 7.742, 21.56], [8.764, 0.816, 16.482], [10.342, 6.636, 15.036], [6.612, 2.493, 22.044], [1.785, 1.139, 18.067], [4.79, 2.719, 15.212], [4.103, 2.941, 12.594], [2.774, 0.743, 21.555], [5.496, 0.743, 21.752], [9.277, 0.742, 23.142], [0.246, 0.743, 21.748], [1.36, 5.995, 22.038], [3.084, 10.07, 17.852], [5.171, 2.492, 23.568], [6.612, 9.493, 22.041], [6.038, 0.508, 19.11], [5.498, 7.742, 21.751], [9.274, 4.242, 23.145], [7.98, 9.495, 23.517], [1.021, 7.7, 18.82], [2.772, 4.243, 21.557], [10.422, 5.993, 23.566], [3.992, 0.422, 13.418], [6.549, 7.835, 17.892], [2.454, 0.152, 14.459], [4.074, 5.659, 19.83], [8.417, 6.927, 12.701], [1.323, 2.468, 16.875], [5.512, 5.448, 14.928], [8.721, 6.231, 14.36], [7.384, 8.695, 16.477], [4.582, 9.614, 19.249], [7.42, 7.177, 15.287], [3.947, 3.327, 18.757], [1.198, 6.922, 16.937], [0.385, 8.433, 15.84], [1.18, 9.552, 19.853], [9.789, 3.14, 14.692], [5.75, 7.712, 14.512], [6.19, 9.423, 15.096], [0.072, 10.397, 12.221], [1.14, 5.392, 15.939], [1.833, 1.762, 12.992]]}, "run_times": ["melt and quench of 2 cells with the learned potential PET-MAD, 64 runs (165 atoms): 2,139 to 5,651 s each on 4 vCPUs (AMD EPYC, Intel Xeon).", "r²SCAN relaxation, 128 runs (165 atoms): 107 to 778 s each on 16 vCPUs (AMD EPYC, Intel Xeon).", "HSE06 single point, 4 runs (165 atoms): 545 to 797 s each on 16 vCPUs (AMD EPYC)."]}